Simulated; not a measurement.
{"formula": "Na2PbUS4", "space_group": "P2/m", "property": "magnetic ordering temperature, exchange couplings and magnons", "method": {"name": "r²SCAN fit to collinear orders' energies, with a classical Monte Carlo", "program": "The DFT code and UppASD 6.0.2", "known_error": "Our tests had too few crystals with such spins to give its error."}, "notes": ["These values belong to the calculated collinear order, which may well not be the real one, and another order would have others.", "The couplings are from the energies of collinear orders, with the relaxed crystal held. 20 runs were made, in cells of up to 32 atoms. The k-meshes have 24 to 60 points.", "The Curie–Weiss temperature is much rougher than an ordering temperature, and can have the wrong sign where couplings compete.", "With the same couplings, quantum spins S would have mean-field and Curie–Weiss temperatures (S + 1)/S times as large as these classical ones.", "The remaining notes are on the crystal's structure and ground state.", "A partly filled 5f shell has several states in r²SCAN, and a calculation can end in one that is up to 0.1 eV per atom above the lowest, with another gap and another ranking of the magnetic orders.", "The ground state's moments on uranium are the spins alone, without the orbital moments that spin–orbit coupling brings. The real moments on uranium, and their order, may be quite different, or they may vanish.", "r²SCAN puts the filled 5f levels of uranium too high and the empty ones too low, so the real gap may be much wider than r²SCAN's.", "r²SCAN can choose the wrong magnetic order, or give one to a crystal that really has none."], "caution": "The crystal's structure or ground state is in some doubt; see the notes after the results.", "values": {"neel_temperature_K": null}, "structure": {"cell": {"a": 6.98, "b": 4.112, "c": 7.214, "beta": 109.6}, "sites": [["Na", "1a", 0, 0, 0], ["Na", "1f", 0, 0.5, 0.5], ["Pb", "1e", 0.5, 0.5, 0], ["U", "1g", 0.5, 0, 0.5], ["S", "2m", 0.2658, 0, 0.7262], ["S", "2n", 0.269, 0.5, 0.2729]], "relaxed_in": "r²SCAN", "starting_structure": "a calculated one from the Alexandria database"}, "ground_state": {"method": "r²SCAN", "program": "dft", "energy_above_hull_meV_per_atom": 20, "magnetic_order": "antiferromagnetic", "kind_of_order_is_decided_in_this_method": false}, "notes_on_the_results": {"notes": ["Because of the f moments of U, none of the figures below is given as a value.", "They are fitted to E = −Σ J e·e over pairs of unit vectors, so a positive J favours parallel spins. There are 7 couplings, out to 8.3 Å, which take in those of longer bonds. Of the couplings, 1 is too small to tell from none, and taken as none. The fit misses the energies by 0.02 meV per spin, where those energies span 13 meV per spin. The spins are U 2.0 μB, by the orders' net moments. Spin–orbit coupling is left out, and the functional describes the f moments of U badly, so what follows may be far from the truth.", "The chief couplings in meV, each with the first atom's number of such neighbours and how their spins lie: U–U +6.31 (2 at 4.11 Å, parallel), +0.06 (2 at 6.98 Å, parallel), −0.11 (2 at 7.21 Å, opposed), +0.05 (4 at 8.10 Å, parallel), +0.10 (2 at 8.22 Å, parallel), −0.05 (4 at 8.30 Å, opposed).", "All of one atom's couplings add up to: U +13.6 meV. In such a sum each counts as positive where it favours this order. In the model, parallel spins lie 0.43 meV per spin above this order, with the structure held.", "In the model this order is stable against every small turn, so no spiral, canting or other order lies lower.", "In a classical Monte Carlo (UppASD) it orders at 16 K, against 52 K in mean field. The Curie–Weiss temperature is +49 K for these classical spins.", "Magnons, by UppASD's linear spin-wave theory without anisotropy: their band is 26 meV wide, and long waves travel at 1.6 km/s in the fastest direction and 0.34 in the slowest.", "The remaining notes are on the crystal's structure and ground state.", "The magnetic order is undecided, since the lowest states are too close to rank with confidence."]}, "run_times": {"this_property": ["r²SCAN single point, 20 runs (spin-polarised): from 7 s (16 atoms, 48 k-points) to 59 s (32 atoms, 36 k-points) on 16 vCPUs, summing to 8.2 min.", "UppASD, classical Heisenberg Monte Carlo temperature scan with the model's ground state and spin waves (2 spins and 16 couplings per cell, supercells of some thousands of spins): 13 s on 16 vCPUs (Intel Xeon).", "Together these used 2.3 vCPU-hours."]}}